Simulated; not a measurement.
{"formula": "Sr5CaAl2O8F2", "space_group": "Fmm2", "property": "dielectric response", "method": {"name": "r²SCAN perturbation theory, at 0 K", "program": "dft", "known_error": "In our tests against measurements, in r²SCAN, electronic permittivities of main-group and closed-shell compounds were typically 4% too high (65 crystals), and static ones under 20 were 4% off (85, mostly measured at room temperature)."}, "notes": ["The indices and the reflectance, at normal incidence, hold well below the gap and above the vibrations, and the polarisability is by Clausius and Mossotti's relation. A single permittivity is a mean over directions, and the single index and the reflectance follow from the mean electronic permittivity. The principal indices are listed lowest first, and the birefringence is their spread.", "Tensors have x along a and y in the plane of a and b, and a Born tensor is that of the atom at its site's listed position, with a row for each direction of the field. An element's sites are numbered in the structure's order.", "The listed frequencies are harmonic, at Γ and transverse, with each degenerate set given once. Stability away from Γ wasn't calculated.", "The static permittivity is for a cell that keeps its shape, so it leaves out any part from a piezoelectric strain.", "The remaining notes are on the crystal's structure and ground state.", "The gap in r²SCAN is typically 20 to 30% too narrow, by our tests."], "structure": {"cell": {"a": 9.514, "b": 11.077, "c": 9.41}, "sites": [["Sr", "4a", 0, 0, 0], ["Sr", "8b", 0.25, 0.25, 0.0903], ["Sr", "8d", 0.1678, 0, 0.3359], ["Ca", "4a", 0, 0, 0.6623], ["Al", "8c", 0, 0.2497, 0.3366], ["O", "8c", 0, 0.1471, 0.4831], ["O", "8c", 0, 0.1466, 0.1934], ["O", "16e", 0.1418, 0.1473, 0.8327], ["F", "8d", 0.2441, 0, 0.5872]], "relaxed_in": "r²SCAN", "starting_structure": "a calculated one from the Materials Project"}, "values": {"static_permittivity": 16.5, "electronic_permittivity": 3.2, "ionic_permittivity": 13.3, "refractive_index": 1.79, "principal_refractive_indices": [1.784, 1.791, 1.791], "birefringence": 0.007, "reflectance_below_the_gap": 0.08, "electronic_polarisability_Å3_per_formula_unit": 25.0, "static_permittivity_tensor": [[17.1, 0, 0], [0, 16.2, 0], [0, 0, 16.1]], "electronic_permittivity_tensor": [[3.21, 0, 0], [0, 3.18, 0], [0, 0, 3.21]], "born_charges_e": [{"site": "Sr1", "mean": 2.44, "tensor": [[2.14, 0, 0], [0, 2.53, 0], [0, 0, 2.66]]}, {"site": "Sr2", "mean": 2.46, "tensor": [[2.57, -0.02, 0], [-0.02, 2.25, 0], [0, 0, 2.56]]}, {"site": "Sr3", "mean": 2.44, "tensor": [[2.67, 0, 0], [0, 2.48, 0], [0.01, 0, 2.18]]}, {"site": "Ca", "mean": 2.42, "tensor": [[2.15, 0, 0], [0, 2.5, 0], [0, 0, 2.62]]}, {"site": "Al", "mean": 2.43, "tensor": [[2.27, 0, 0], [0, 2.72, -0.02], [0, -0.02, 2.31]]}, {"site": "O1", "mean": -2.1, "tensor": [[-1.87, 0, 0], [0, -2.2, 0.23], [0, 0.26, -2.23]]}, {"site": "O2", "mean": -2.11, "tensor": [[-1.9, 0, 0], [0, -2.19, -0.23], [0, -0.26, -2.24]]}, {"site": "O3", "mean": -2.1, "tensor": [[-2.24, 0.27, 0.04], [0.23, -2.19, 0.04], [0.04, 0.04, -1.87]]}, {"site": "F", "mean": -1.36, "tensor": [[-1.41, 0, -0.05], [0, -1.2, 0], [-0.02, 0, -1.47]]}], "infrared_active_frequencies_cm-1": [82, 83, 97, 106, 115, 122, 135, 145, 156, 172, 178, 182, 188, 188, 194, 200, 207, 217, 239, 240, 254, 258, 273, 274, 280, 299, 318, 333, 334, 421, 434, 438, 439, 455, 500, 675, 679, 709, 713, 724, 756, 757], "permittivity_that_each_adds": [0.08, 0.16, 1.52, 1.39, 2.16, 0.21, 0.0, 0.21, 0.03, 0.74, 0.21, 1.31, 0.0, 0.27, 1.73, 0.24, 0.0, 0.18, 1.51, 0.24, 0.01, 0.04, 0.08, 0.01, 0.0, 0.01, 0.02, 0.02, 0.14, 0.03, 0.08, 0.1, 0.0, 0.03, 0.0, 0.01, 0.08, 0.0, 0.07, 0.15, 0.17, 0.01], "other_optical_frequencies_cm-1": [82, 123, 135, 148, 200, 234, 357, 435, 713], "highest_polar_longitudinal_frequency_cm-1": 832}, "ground_state": {"method": "r²SCAN", "program": "dft", "energy_above_hull_meV_per_atom": 9, "magnetic_order": "none"}, "notes_on_the_results": {"notes": ["Of the 13.3 that the ions add to the mean permittivity, 2.16 comes from the vibration at 115 cm⁻¹ (kinetic energy 62% Sr, 25% F and 10% O), 1.73 from that at 194 cm⁻¹ (47% O, 33% Sr and 10% F) and 1.52 from that at 97 cm⁻¹ (88% Sr). The lowest vibration that adds 0.1 or more is at 83 cm⁻¹ (93% Sr), and adds 0.16. The polar vibrations' mean frequency, weighted by what each adds and taken over inverse squares, is 141 cm⁻¹.", "The lowest optical vibration's kinetic energy is 89% Sr and 10% O, and the highest one's 60% O and 40% Al."]}, "run_times": {"this_property": ["r²SCAN DFPT Γ-point phonons, permittivity and Born charges with their ground state (18 atoms, 36 k-points, further k-points of its own for the field's response): 35 s on 16 vCPUs (AMD EPYC)."]}}